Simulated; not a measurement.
{"formula": "Ag11Sb3", "space_group": "Amm2", "property": "relaxed structure and formation energy", "method": {"name": "r²SCAN", "program": "dft", "known_error": "On compounds other than oxides and halides in our tests, it missed measured formation enthalpies by 0.06 eV per atom and volumes by 1.6% on average. Its competing phases and elements may have used any of our builds. Put on one zero, their energies agreed within 0.13 meV per atom in nine of ten, but about one magnetic run in fifty ended in another state."}, "notes": ["A learned potential took the relaxation's first steps, and DFT finished it. No distortion of lower symmetry was looked for, except any that an order of spins or orbitals brings, so the crystal may be unstable against one.", "The values with spin–orbit coupling rest on a further run, with no atom moved. All the others leave it out.", "The hull is built from a list of measured and predicted phases of these elements, in the same method. Most of those were relaxed by a learned potential and then loosely by DFT, which in a few left the potential's cell as it was.", "In our tests the cohesive energies of 22 transition metals missed by 0.4 eV per atom on average, and a compound carries its elements' errors in proportion.", "The states at the Fermi level are averaged over about 0.1 eV.", "A label such as Ag1 counts that element's sites, in the structure's order.", "The formation energy is relative to fcc Ag and rhombohedral Sb.", "Our list of phases has no other structure of this formula, so none was compared."], "structure": {"cell": {"a": 4.823, "b": 21.146, "c": 5.237}, "sites": [["Ag", "2a", 0, 0, 0], ["Ag", "4d", 0, 0.0719, 0.4821], ["Ag", "4d", 0, 0.2147, 0.4819], ["Ag", "4e", 0.5, 0.0729, 0.1693], ["Ag", "4e", 0.5, 0.1477, 0.6464], ["Ag", "4e", 0.5, 0.2157, 0.1535], ["Sb", "2b", 0.5, 0, 0.6514], ["Sb", "4d", 0, 0.1433, 0.9897]], "relaxed_in": "r²SCAN", "before_relaxation": {"source": "a guess, made by putting other elements into another crystal's structure, and relaxing or resizing it with learned potentials", "space_group": "Amm2", "cell": {"a": 4.773, "b": 21.107, "c": 5.286}, "sites": [["Ag", "2a", 0, 0, 0], ["Ag", "4d", 0, 0.0712, 0.4841], ["Ag", "4d", 0, 0.2135, 0.4939], ["Ag", "4e", 0.5, 0.0717, 0.1699], ["Ag", "4e", 0.5, 0.1455, 0.6547], ["Ag", "4e", 0.5, 0.2157, 0.1664], ["Sb", "2b", 0.5, 0, 0.6556], ["Sb", "4d", 0, 0.1463, 0.9978]]}}, "values": {"formation_energy_eV_per_atom": 0.039, "energy_above_hull_meV_per_atom": 39, "cohesive_energy_eV_per_atom": 2.76, "band_gap_eV": 0.0, "states_at_fermi_level_per_eV_per_atom": 0.18, "unenhanced_sommerfeld_coefficient_mJ_per_K2_per_mol_of_atoms": 0.41, "density_g_per_cm3": 9.65, "volume_Å3_per_atom": 19.07, "magnetic_order": "none", "formation_energy_with_spin_orbit_eV_per_atom": 0.041, "band_gap_with_spin_orbit_eV": 0.0, "states_at_fermi_level_with_spin_orbit_per_eV_per_atom": 0.17, "dimensions_of_bonding": 3, "is_polar": true, "nearest_neighbours_Å": {"Ag–Ag": 2.89, "Ag–Sb": 2.96}, "neighbours": {"Ag1, Ag2 and Ag4": "8 Ag at 2.91 to 3.16 Å and 4 Sb at 2.96 to 3.12 Å [anticuboctahedron]", "Ag3 and Ag5": "9 Ag at 2.89 to 3.16 Å and 3 Sb at 2.99 to 3.12 Å [anticuboctahedron]", "Ag6": "10 Ag at 2.89 to 3.02 Å and 2 Sb at 2.98 Å [anticuboctahedron]", "Sb1": "12 Ag at 2.96 to 3.12 Å [anticuboctahedron]", "Sb2": "12 Ag at 2.98 to 3.06 Å [anticuboctahedron]"}, "lowest_mixture_of_other_formulas": [{"formula": "Ag", "share_of_atoms": 0.786}, {"formula": "Sb", "share_of_atoms": 0.214}], "energy_above_that_mixture_meV_per_atom": 39}, "notes_on_the_results": {"notes": ["The relaxed crystal is itself among the listed phases, one built by analogy with a form of Cu₁₁Sb₃.", "No lower state came from starting with parallel spins."]}, "run_times": {"relaxation_and_ground_state": ["The learned potential PET-MAD, first guess at the structure, which DFT may not use (14 atoms): 14 s on 4 vCPUs (AMD EPYC).", "r²SCAN single point, 2 runs (14 atoms): 14 s (128 k-points, light settings) and 18 s (48 k-points, spin-polarised) on 4 vCPUs (AMD EPYC).", "r²SCAN single point, 3 runs (14 atoms): from 13 s (320 k-points) to 27 s (128 k-points, spin-polarised, light settings) on 16 vCPUs, summing to 62 s.", "r²SCAN relaxation, 2 runs (14 atoms): 14 s (168 k-points, 5 steps) and 49 s (320 k-points, 4 steps) on 16 vCPUs.", "r²SCAN single point with band energies (14 atoms, 160 k-points, bands at 152 k-points): 19 s on 16 vCPUs (AMD EPYC).", "r²SCAN single point with density of states (14 atoms, 100 k-points, 800-point k-mesh for the density of states): 48 s on 16 vCPUs (Intel Xeon).", "r²SCAN+SOC single point with density of states (14 atoms, 100 k-points, 800-point k-mesh for the density of states): 81 s on 16 vCPUs (AMD EPYC).", "Together these used 76 vCPU-minutes."]}}